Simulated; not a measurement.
{"formula": "La2OCl3", "space_group": "C2/m", "property": "relaxed structure and formation energy", "method": {"name": "r²SCAN+rVV10", "program": "dft"}, "notes": ["The hull is built from a list of measured and predicted phases of these elements, in the same method. Most of those were relaxed by a learned potential and then loosely by DFT, which in a few left the potential's cell as it was.", "A label such as La1 counts that element's sites, in the structure's order.", "The formation energy is relative to double hcp La, O₂ molecules and Cl₂ molecules.", "Our list of phases has no other structure of this formula, so none was compared.", "The gap of a halide in r²SCAN+rVV10 is typically 25 to 35% too narrow, by our tests."], "values": {"formation_energy_eV_per_atom": -3.048, "energy_above_hull_meV_per_atom": 26, "cohesive_energy_eV_per_atom": 5.59, "band_gap_eV": 1.28, "gap_is_direct": false, "least_direct_gap_eV": 1.33, "density_g_per_cm3": 4.38, "volume_Å3_per_atom": 25.28, "magnetic_order": "none", "dimensions_of_bonding": 3, "is_polar": false, "nearest_neighbours_Å": {"La–O": 2.37, "La–Cl": 2.85}, "neighbours": {"La1": "2 O at 2.41 and 2.42 Å (88° apart) and 5 Cl (2 at 2.95, 2 at 2.98 and 1 at 3.13 Å)", "La2": "2 O at 2.37 Å (122° apart) and 5 Cl at 2.85 to 2.99 Å", "O": "4 La (2 at 2.37, 1 at 2.41 and 1 at 2.42 Å)", "Cl1": "3 La (1 at 2.95 and 2 at 2.99 Å)", "Cl2": "4 La (1 at 2.91, 2 at 2.98 and 1 at 3.13 Å)", "Cl3": "3 La (1 at 2.85 and 2 at 2.95 Å)"}, "shortest_distances_of_other_pairs_Å": {"La–La": 3.47}, "lowest_mixture_of_other_formulas": [{"formula": "LaOCl", "space_group": "P4/nmm", "share_of_atoms": 0.5, "formation_energy_eV_per_atom": -3.585, "structure_is_from": "the Materials Project"}, {"formula": "LaCl3", "space_group": "P6_3/m", "share_of_atoms": 0.333, "formation_energy_eV_per_atom": -2.871, "structure_is_from": "the Materials Project"}, {"formula": "LaCl", "space_group": "P6_3/mmc", "share_of_atoms": 0.167, "formation_energy_eV_per_atom": -1.954, "structure_is_by_analogy": true}], "energy_above_that_mixture_meV_per_atom": 26}, "structure": {"cell": {"a": 15.675, "b": 4.142, "c": 10.429, "beta": 116.38}, "sites": [["La", "4i", 0.0904, 0, 0.4471], ["La", "4i", 0.3674, 0, 0.2065], ["O", "4i", 0.0816, 0, 0.6723], ["Cl", "4i", 0.1613, 0, 0.0159], ["Cl", "4i", 0.2676, 0, 0.3841], ["Cl", "4i", 0.4445, 0, 0.7715]], "relaxed_in": "r²SCAN+rVV10", "before_relaxation": {"source": "a calculated one from the Open Quantum Materials Database", "space_group": "C2/m", "cell": {"a": 16.059, "b": 4.169, "c": 10.685, "beta": 117.91}, "sites": [["La", "4i", 0.089, 0, 0.4499], ["La", "4i", 0.3663, 0, 0.2107], ["O", "4i", 0.0815, 0, 0.6685], ["Cl", "4i", 0.1634, 0, 0.0092], ["Cl", "4i", 0.2695, 0, 0.3842], ["Cl", "4i", 0.4489, 0, 0.7638]]}}, "notes_on_the_results": {"notes": ["DFT reaches this structure both by itself and after a learned potential has taken the relaxation's first steps. No distortion of lower symmetry was looked for, except any that an order of spins or orbitals brings, so the crystal may be unstable against one.", "Through its 2 O and 5 Cl, La1 shares edges with 9 La, and a corner with 1 La. Through its 2 O and 5 Cl, La2 shares edges with 8 La, and a corner with 1 La.", "The relaxed crystal is itself among the listed phases, one from OQMD.", "No moments survive from a start with parallel spins.", "The band gap is indirect, from the zone-boundary point k = (1, 0, −0.5) to a point near k = (0.54, 0.19, −0.09). The least direct gap lies at a point near k = (0.73, 0.2, −0.2). Here k is in the reciprocal axes of the conventional cell."], "on_the_method": {"known_error": "On compounds with a large volume per atom in our tests, it missed measured formation enthalpies by 0.06 eV per atom and volumes by 1.7% on average. Its competing phases and elements may have used any of our builds. Put on one zero, their energies agreed within 0.13 meV per atom in nine of ten, but about one magnetic run in fifty ended in another state."}}, "run_times": {"relaxation_and_ground_state": ["The learned potential PET-MAD, first guess at the structure, which DFT may not use (12 atoms): 14 s on 4 vCPUs (AMD EPYC).", "r²SCAN+rVV10 single point, 2 runs (12 atoms, 36 k-points, spin-polarised): 17 to 26 s each on 4 vCPUs (Intel Xeon).", "r²SCAN+rVV10 single point (12 atoms, 144 k-points): 24 s on 16 vCPUs (Intel Xeon).", "r²SCAN+rVV10 relaxation, 2 runs (12 atoms): 10 s (60 k-points, 6 steps) and 16 s (24 k-points, 5 steps) on 16 vCPUs (Intel Xeon).", "r²SCAN+rVV10 single point with band energies, 2 runs (12 atoms, 36 k-points): 6 s (bands at 87 k-points) and 23 s (bands at 59 k-points) on 16 vCPUs.", "r²SCAN+rVV10 single point with band energies (12 atoms, 36 k-points, bands at 26 k-points): 23 s on 4 vCPUs (Intel Xeon).", "Together these used 26 vCPU-minutes."]}}